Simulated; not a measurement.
{"formula": "Bi2Sn2Te5", "space_group": "P-3m1", "property": "phonon spectrum", "method": {"name": "harmonic phonons by finite displacements in r²SCAN+rVV10", "program": "The DFT code for the forces and phonopy 4.13 for the interpolation, with our own scripts for the force constants and sums", "known_error": "In our tests on crystals that r²SCAN makes metals without moments, the entropy at 298 K was typically 2% from the measured one and at worst 13% too low (13 crystals), the highest optical frequency at Γ, without any longitudinal shift, typically 4% and at worst 14% (14), and the zone's boundary wasn't tested."}, "notes": ["The force constants are from frozen waves at 4 distinct wavevectors, on a superlattice that is at least 8 Å across. The softest waves were calculated again with more k-points.", "The electrons are smeared by 0.15 eV, which weakens any anomaly that comes from the Fermi surface.", "The sums over the modes are given whether or not the crystal survives to each temperature, and leave out anharmonicity, thermal expansion and the electrons' part.", "The k-points can move a metal's low modes far: in our tests a denser mesh raised one by half in one metal, and made a large imaginary one real in another.", "An instability that the Fermi surface causes between the calculated wavevectors could be missed, as could a weak one to a uniform strain.", "The Debye temperature is that of a Debye spectrum with the same mean frequency, and can lie far from the usual one, which rests on the sound waves.", "The dispersion's lines are in the reciprocal axes of the conventional cell, and run from Γ up to the wave that doubles the primitive cell. A point with * is interpolated, which is least sure for the lowest branches, and can make a real mode imaginary. On a superlattice under 10 Å across, a low mode with * can be off by half or more, as one was in our test of HfVGe.", "The vibrations are calculated without spin–orbit coupling, which can shift them with such heavy atoms."], "caution": "Some of these results are doubtful; see the notes after them.", "structure": {"cell": {"a": 4.399, "c": 18.204}, "sites": [["Bi", "2d", "1/3", "2/3", 0.1115], ["Sn", "2c", 0, 0, 0.334], ["Te", "1a", 0, 0, 0], ["Te", "2d", "1/3", "2/3", 0.4183], ["Te", "2d", "1/3", "2/3", 0.7936]], "relaxed_in": "r²SCAN+rVV10", "starting_structure": "a calculated one from the Alexandria database"}, "values": {"has_imaginary_modes": false, "highest_frequency_cm-1": 160, "optical_frequencies_at_gamma_cm-1": [29, 29, 30, 30, 39, 40, 43, 43, 62, 79, 79, 93, 93, 100, 100, 111, 123, 123, 126, 126, 129, 137, 159, 160], "frequencies_at_zone_boundary_cm-1": {"A": [11, 11, 15, 24, 24, 27, 34, 34, 41, 41, 48, 61, 80, 80, 94, 94, 100, 100, 114, 123, 123, 126, 126, 133, 137, 159, 160], "M": [32, 38, 46, 47, 53, 54, 54, 55, 60, 64, 68, 75, 83, 88, 95, 96, 100, 107, 109, 114, 116, 118, 121, 121, 125, 146, 146], "L": [32, 37, 48, 49, 49, 50, 56, 58, 58, 65, 68, 75, 83, 88, 95, 96, 100, 107, 109, 114, 116, 118, 120, 123, 124, 146, 146]}, "dispersion_cm-1": {"(ζ, 0, 0)": {"ζ = 0": [0, 0, 0, 29, 29, 30, 30, 39, 40, 43, 43, 62, 79, 79, 93, 93, 100, 100, 111, 123, 123, 126, 126, 129, 137, 159, 160], "ζ = 1/4*": [26, 33, 37, 38, 40, 42, 44, 47, 55, 61, 62, 68, 83, 85, 95, 97, 99, 104, 107, 119, 121, 123, 123, 127, 129, 147, 149], "ζ = 1/2": [32, 38, 46, 47, 53, 54, 54, 55, 60, 64, 68, 75, 83, 88, 95, 96, 100, 107, 109, 114, 116, 118, 121, 121, 125, 146, 146]}, "(ζ, ζ, 0)": {"ζ = 0": [0, 0, 0, 29, 29, 30, 30, 39, 40, 43, 43, 62, 79, 79, 93, 93, 100, 100, 111, 123, 123, 126, 126, 129, 137, 159, 160], "ζ = 1/3*": [41, 41, 46, 46, 54, 58, 58, 58, 65, 77, 77, 77, 89, 90, 90, 103, 103, 103, 105, 113, 113, 121, 121, 124, 125, 134, 134], "ζ = 1/2": [32, 38, 46, 47, 53, 54, 54, 55, 60, 64, 68, 75, 83, 88, 95, 96, 100, 107, 109, 114, 116, 118, 121, 121, 125, 146, 146]}, "(0, 0, ζ)": {"ζ = 0": [0, 0, 0, 29, 29, 30, 30, 39, 40, 43, 43, 62, 79, 79, 93, 93, 100, 100, 111, 123, 123, 126, 126, 129, 137, 159, 160], "ζ = 1/4*": [8, 8, 10, 26, 26, 32, 33, 33, 42, 42, 45, 62, 80, 80, 94, 94, 100, 100, 112, 123, 123, 126, 126, 130, 138, 159, 160], "ζ = 1/2": [11, 11, 15, 24, 24, 27, 34, 34, 41, 41, 48, 61, 80, 80, 94, 94, 100, 100, 114, 123, 123, 126, 126, 133, 137, 159, 160]}}, "density_of_states": {"bin_width_cm-1": 10, "percent_of_modes": [0, 1, 2, 8, 13, 10, 7, 4, 7, 9, 10, 9, 13, 2, 5, 1, 0]}, "mean_frequency_cm-1": 85, "mean_frequency_by_element_cm-1": {"Bi": 67, "Sn": 92, "Te": 90}, "debye_temperature_of_the_mean_frequency_K": 163, "widest_gap_cm-1": 0, "zero_point_energy_meV_per_atom": 15.8, "vibrational_free_energy_meV_per_atom": {"50 K": 14, "100 K": 4, "200 K": -30, "298 K": -76, "600 K": -262, "1000 K": -569}, "vibrational_entropy_J_per_K_mol_atoms": {"50 K": 11.0, "100 K": 24.2, "200 K": 40.2, "298 K": 49.9, "600 K": 67.2, "1000 K": 79.9}, "isochoric_heat_capacity_J_per_K_mol_atoms": {"50 K": 15.5, "100 K": 21.7, "200 K": 24.1, "298 K": 24.5, "600 K": 24.8, "1000 K": 24.9}, "isochoric_specific_heat_at_298_K_J_per_g_K": 0.171, "mean_on_site_force_constant_N_per_m": {"Bi": 66, "Sn": 72, "Te": 68}, "rms_displacement_along_one_axis_at_298_K_Å": {"Bi": 0.119, "Sn": 0.136, "Te": 0.119}, "rms_displacement_along_one_axis_at_0_K_Å": {"Bi": 0.038, "Sn": 0.046, "Te": 0.042}, "rms_displacement_by_axis_at_298_K_Å": {"Bi": {"c": 0.136, "perpendicular to c": 0.109}, "Sn": {"c": 0.153, "perpendicular to c": 0.127}, "Te": {"c": 0.138, "perpendicular to c": 0.108}}}, "ground_state": {"method": "r²SCAN+rVV10", "program": "dft", "energy_above_hull_meV_per_atom": 27, "magnetic_order": "none"}, "notes_on_the_results": {"notes": ["The zone's boundary is listed only where a wave doubles the cell. The softest mode there has 47% of its kinetic energy on Bi and 43% on Te, and moves the atoms mostly perpendicular to c. Bi moves furthest.", "The spectrum has no gap wider than 6 cm⁻¹.", "The displacements are rough, since they rest on long waves that slide layers, chains or molecules past one another.", "It's calculated as a metal, without LO–TO splitting, so if the real crystal has a gap, the top of each band of modes may be too low.", "The remaining notes are on the crystal's structure and ground state.", "Another structure of this formula, one from OQMD in space group P-3m1 too but with its atoms arranged differently, lies 24 meV per atom below the crystal.", "The ground state's bands, in r²SCAN+rVV10, touch or overlap only slightly, and that functional can close a real gap."]}, "run_times": {"this_property": ["r²SCAN+rVV10 single point (9 atoms, 288 k-points): 27 s on 4 vCPUs (Intel Xeon).", "r²SCAN+rVV10 single point, 42 runs: from 18 s (9 atoms, 288 k-points) to 2.5 min (18 atoms, 512 k-points) on 16 vCPUs, summing to 50 min.", "phonopy, phonon spectrum and thermal properties from given force constants (9 atoms): 1 s on 4 vCPUs (AMD EPYC).", "phonopy, phonon density of states from given force constants (9 atoms): 1 s on 4 vCPUs (AMD EPYC).", "phonopy, phonon dispersion from given force constants (9 atoms): 1 s on 4 vCPUs (AMD EPYC).", "Together these used 13 vCPU-hours."]}}